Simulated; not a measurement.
{"defect": "Ge in place of Si", "place": "2.2 Å into the amorphous SiO₂ from interface 2, strained Si₀.₇₅Ge₀.₂₅(110) under SiO₂", "stack": "SiO₂ on strained Si₀.₇₅Ge₀.₂₅(110)", "series": ["Ge on the Si site of amorphous SiO₂ in a stack of SiO₂ on strained Si₀.₇₅Ge₀.₂₅(110), by its depth at interface 2, strained Si₀.₇₅Ge₀.₂₅(110) under SiO₂"], "model": "The clean cell has 231 atoms and is 10.9 × 11.5 Å in the plane. It repeats 19 Å of Si₀.₇₅Ge₀.₂₅ and 12 Å of amorphous SiO₂, with no vacuum. In the plane the Si₀.₇₅Ge₀.₂₅ has r²SCAN's lattice constant of Si (a = 5.444 Å). The alloy has its share of Ge in each plane, at random, but its atoms that bond to the film's anions are all Si, and so are those that bear H. Its band edges are those of a 16-atom cell, which in r²SCAN lay within 0.06 eV (about 10% of the gap) of the mean of six random 64-atom ones. The film is one small, fully bonded network of about 2.3 g/cm³, which stands in for the glass. The channel's atoms with one, two and three bonds to O number 10, 1 and 0 at interface 1, and 10, 0 and 0 at interface 2. The cell has the bonds of a model of SiO₂ on Si(110). That is one of 48 networks that were annealed by switching bonds under a model of springs, with six H atoms on chosen sorts of site. The learned potential PET-MAD relaxed the lowest, and r²SCAN chose among eight for a low energy, a clean gap, a small field in the channel and a usual density. The cell was aged until 47 anneals and pushes with PET-MAD proposed nothing that r²SCAN put 0.01 eV lower. r²SCAN then relaxed its atoms and its period. A real interface has many local structures, and this is only one.", "method": "Plane-wave PAW DFT in our DFT code, with waves that fade out about a cutoff of 510 eV and end at 561, the one k-point (¼, ¼, ¼) and 0.01 eV of Gaussian smearing. The meta-GGA r²SCAN and the screened hybrid HSE06 each relaxed all the atoms, at a fixed lattice. The learned potential PET-MAD, which knows no charge, relaxed 48 starts near this site and proposed 11 forms. Rough neutral single points, and then the relaxed states' orbitals, suggested which charges could be stable with the Fermi level between about -1.6 and 2.5 eV on HSE06's scale below. No charge past ±4 was tried, nor past ±2 in a cell that differs from the clean one only by an O atom or an added H. r²SCAN relaxed the likeliest forms, and some that were built by rule, with the charge 0 or −1. In each charge that it held, it also relaxed any new form among the lowest two that another learned potential found from those forms and 32 or more distortions. That search had two rounds, whose starts and forms are counted together, repeats included. The second had more and other distortions, and handed up to twice as many forms to r²SCAN. HSE06 relaxed the lowest of them and further starts, with the charge 0 or −1. Each charge's lowest state was then solved again, in every functional, with a free spin and a search for lower electronic states. A charge counts only if it stays at the defect. Its periodic images are removed by this study's own solution of Komsa and Pasquarello's model, with a Gaussian charge and a fitted dipole between layers of calculated permittivity, lined up at the far atoms. As a check, HSE06 relaxed each state again in a cell of twice the area, without that search. A layer's band edges are calculated apart, in the same functional on a k-mesh, and lined up by the potential at its inner atoms. They are the bulk material's, and lack a thin layer's confinement, though a monolayer's are those of the lone sheet. A crystal's have r²SCAN's shift from spin–orbit coupling, which nothing else has, and a glass's lie in the tails of its bands. No energy has vibrations or temperature.", "known_errors": "Against 10 measured levels of dangling bonds at Si and SiC under SiO₂, HSE06 was 0.58 eV off on average (28% of the gap). That failed our check, as it did no better between like cases than predicting no change. On Si its +1/0 levels were on average 0.31 eV too low (28%), and its 0/−1 levels 0.13 eV too high (12%). On SiC those of a C adatom over a second-layer C, which may not be the measured centre, were 2.01 eV too high (62%). Against 46 measured levels of main-group defects in bulk crystals, placed in the middle of such stacks' channels, HSE06 gave a value for 43, and was 0.13 eV off on average (7% of the gap). That missed our marks, but beat predicting no change between like cases. Against 24 measured levels of transition metals placed likewise, HSE06 was 0.18 eV off on average (13% of the gap). That passed our check. Against 9 measured levels in insulators, which are less surely assigned, HSE06 gave a value for 7, and was 0.54 eV off on average (8% of the insulator's calculated gap), mostly too low. That missed our marks, but beat predicting no change between like cases. Against 36 measured valence offsets at insulators, HSE06 was 0.73 eV off on average (36% of their size), mostly too low. That missed our marks, but beat predicting no change between like cases. HSE06's isotropic hyperfine couplings were a median of 22% from 9 measured ones. That missed our marks, but beat predicting no change between like cases. A 4×4 k-mesh moved r²SCAN's formation energies of seven defects by up to 0.03 eV (about 1%) in a stack on Si that is 12 Å wide, and a Si vacancy's by 0.18 eV (about 5%) in one of 11 Å. The search for forms had one round unless the method says two, and it can miss a lower one, above all in a glass. After one round, a harder search put some charge over 0.1 eV lower in r²SCAN in 18 of 70 random defects, by 0.55 eV on average (19% of those formation energies) and up to 1.3. After two, a third round did so in 8 of 50 others, by 0.47 eV on average (23% of those formation energies) and up to 1.0. A state with fewer than two unpaired electrons had our DFT code's light search for lower electronic states, and its standard one lowered none of 180 such states. In 139 defects, VASP's r²SCAN levels on the same structures differed by 0.02 eV on average (0.8% of the first layer's HSE06 gap).", "notes": ["None of the other charges that were tried gave HSE06 a deep level in that range. This cell can't show a shallow level.", "The defect may have further levels in its own layer's wider gap, since a charge whose orbital lies in the bands of Si₀.₇₅Ge₀.₂₅ can't be kept on it here."], "conventions": "Edges, levels and orbitals count from each functional's own valence edge of Si₀.₇₅Ge₀.₂₅, where that layer comes nearest to the defect. A formation energy has the Fermi level there, and exchanges atoms with Ge and Si. A solid element has its r²SCAN structure, a dense k-mesh, and no spin unless it's Cr, Mn, Fe, Co or Ni. Atoms keep their numbers in the clean stack. The near atoms' places count from the defect's centre, with z across the layers. Each is at its periodic image nearest that, so a bond may cross the cell's edge. An IAO charge is an atom's charge in our DFT code's intrinsic atomic orbitals.", "the_site_in_the_clean_stack_in_HSE06": {"atoms": [{"atom": "Si143", "bonds_angstrom": ["O 1.591", "O 1.608", "O 1.618", "O 1.623"], "bond_angles_degrees": [107.1, 107.7, 108.7, 110.8, 111.1, 111.3], "iao_charge": 1.81}]}, "band_edges_eV": {"HSE06": {"Si₀.₇₅Ge₀.₂₅": {"valence": 0.0, "conduction": 0.9}, "amorphous SiO₂": {"valence": -3.87, "conduction": 3.61}}, "HISS": {"Si₀.₇₅Ge₀.₂₅": {"valence": 0.0, "conduction": 1.16}, "amorphous SiO₂": {"valence": -4.38, "conduction": 4.16}}, "TASK": {"Si₀.₇₅Ge₀.₂₅": {"valence": 0.0, "conduction": 0.82}, "amorphous SiO₂": {"valence": -3.63, "conduction": 4.87}}, "r²SCAN": {"Si₀.₇₅Ge₀.₂₅": {"valence": 0.0, "conduction": 0.55}, "amorphous SiO₂": {"valence": -3.26, "conduction": 3.1}}, "G₀W₀ from HSE06, in the bulk crystal, on HSE06's scale, with no like correction to the defect's levels": {"known_error": "G₀W₀'s edges aren't shown to be better than the hybrids'. It has no vertex terms or vibrations, its gap of Si is 1.41 eV, or 26% over the 1.12 measured at room temperature, and a start from r²SCAN made seven crystals' gaps 6 to 15% narrower.", "Si₀.₇₅Ge₀.₂₅": {"valence": -0.55, "conduction": 0.61}}}, "lowest held charges as the Fermi level rises through the gap of Si₀.₇₅Ge₀.₂₅": {"HSE06": ["0"], "HISS": ["0"], "TASK": ["0"], "r²SCAN": ["0"]}, "charge_states": [{"charge": "0", "formation_energy_eV": {"HSE06": 3.87, "HISS": 4.1, "r²SCAN": 3.93}, "in_HSE06": {"net_spin_moment_mu_B": 0, "atoms": [{"atom": "Ge232", "bonds_angstrom": {"O172": 1.707, "O188": 1.728, "O199": 1.735, "O212": 1.741}, "bond_angles_degrees": [106.4, 106.5, 107.3, 112.0, 112.1, 112.1], "iao_charge": 1.67}], "new_bonds_angstrom": {"O172–Ge232": 1.71, "O188–Ge232": 1.73, "O199–Ge232": 1.74, "O212–Ge232": 1.74}, "largest_move_of_a_host_atom_angstrom": {"within 5 Å": 0.19, "beyond": 0.1}, "included_correction_for_periodic_images_eV": 0.0, "near_atoms_angstrom": {"Ge232": [0.0, 0.0, 0.0], "O172": [-1.59, 0.07, -0.61], "O188": [0.04, 0.1, 1.73], "O199": [0.79, -1.48, -0.42], "O212": [1.0, 1.29, -0.61], "Si152": [2.54, 1.32, -0.13], "Si146": [2.35, -1.65, -0.02], "Si126": [-2.2, 0.12, -2.12], "O192": [3.07, -0.2, 0.04], "Si11": [-0.95, -0.02, 3.04], "O204": [-1.33, -0.85, -3.1], "O216": [2.66, 2.06, 1.3], "O184": [2.47, -2.29, 1.46], "H127": [-2.23, 1.5, -2.61], "O164": [-0.77, 3.56, -1.43], "O231": [-0.58, 3.66, 1.25], "O198": [-0.6, -3.81, 1.23]}}, "change of HSE06's formation energy in a cell of twice the area, eV": 0.0, "higher_forms_without_the_electronic_search": {"r²SCAN": [{"eV_higher": 0.28, "net_spin_moment_mu_B": 0, "new_bonds_angstrom": {"Si11–O172": 1.61, "Si22–O188": 1.65, "Si126–Ge232": 2.34, "O172–Ge232": 1.75, "O199–Ge232": 1.76, "O212–Ge232": 1.77}, "broken_bonds_angstrom": {"Si11–Si22": 3.04, "Si126–O172": 3.27}}]}}], "to_add_to_HSE06's_formation_energies_eV": {"with Si from amorphous SiO₂ that is in equilibrium with the element O": -8.58}, "charges_tried_and_not_held": {"HSE06": {"−1": "an electron lay in the stack's own empty states, wholly or in part"}, "r²SCAN": {"−1": "an electron lay in the stack's own empty states, wholly or in part"}}, "agreement_of_the_functionals": {"formation_energies_of_one_sign": "1 of 1"}, "run_times": ["r²SCAN relaxation in our DFT code (231 atoms): 51 s on 16 vCPUs (AMD EPYC).", "search of the defect's forms with the learned potential PET-MAD, 2 runs (231 atoms): 218 to 243 s each on 16 vCPUs (AMD EPYC, Intel Xeon).", "r²SCAN single point with a search for lower states in our DFT code (231 atoms): 155 s on 16 vCPUs (AMD EPYC).", "r²SCAN rough single points on the proposed forms in our DFT code, 4 runs (231 atoms): 32 to 141 s each on 16 vCPUs (AMD EPYC 9755, Intel Xeon 6975P-C).", "r²SCAN relaxation in our DFT code, 6 runs (231 atoms): 11 to 29 s each on one H100.", "relaxations with a learned potential, and not DFT, 2 runs (231 atoms): 8 to 12 s each on one shared H100.", "r²SCAN single point with a search for lower states in our DFT code (231 atoms): 15 s on one H100.", "HSE06 relaxation in our DFT code (231 atoms): 279 s on 16 vCPUs (AMD EPYC).", "HSE06 single point with a search for lower states in our DFT code (231 atoms): 31 s on one H200.", "HSE06 relaxation in our DFT code, 3 runs (231 to 462 atoms): 21 to 46 s each on one H100.", "HSE06 single point with a search for lower states in our DFT code (231 atoms): 35 s on one H100.", "HISS single point with a search for lower states in our DFT code (231 atoms): 48 s on one H100.", "HISS single point with a search for lower states in our DFT code (231 atoms): 48 s on one H200.", "TASK single point with a search for lower states in our DFT code (231 atoms): 11 s on one H100.", "TASK single point with a search for lower states in our DFT code (231 atoms): 124 s on 16 vCPUs (AMD EPYC).", "HSE06 relaxation in our DFT code (462 atoms): 39 s on one H200."]}